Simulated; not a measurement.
{"formula": "Cr5Si3", "space_group": "C2/m", "property": "relaxed structure and ground state", "method": {"name": "HSEsol", "program": "dft", "in_general": "The crystal is relaxed with density functional theory in a plane-wave PAW code, using HSEsol, a hybrid of PBEsol with a quarter of exact exchange at short range, with spin. DFT starts from a learned potential's guess (PET-MAD or PET-OMat) where that lies near the starting structure, and from the starting structure too where the guess goes far. A few collinear magnetic orders are tried wherever a moment survives, and the relaxation keeps the starting symmetry unless such an order lowers it. All this is at 0 K, for perfectly ordered crystals, without zero-point energy, spin–orbit coupling, a Hubbard U or long-range dispersion forces. Here r²SCAN relaxes each crystal first and searches its magnetic orders. HSEsol then relaxes it again on a coarser k-mesh, and its energy is corrected to the usual mesh by the change that r²SCAN shows between the two. In HSE06, where we tested it, that leaves an error of about 2 meV per atom in an insulator, and up to 20 in a metal. Where both functionals give a crystal no moments and a gap of over 0.15 eV, and r²SCAN shows that the coarser mesh displaces its structure, that is corrected in the same way.", "caveats": ["In a magnetic alloy or element, HSEsol has several states of the d orbitals, and one of lower symmetry may lie below this one. In our tests in HSE06 one did in four of eight such metals, by 0.04 to 0.21 eV per atom.", "HSEsol keeps HSE06's screening length, which HSE06's authors chose partly by its agreement with 13 solids' measured band gaps."]}, "notes": ["HSEsol began from r²SCAN's result, and ran on a coarser k-mesh. Its energy is corrected to the usual mesh by the change that r²SCAN shows between the two, which in a metal leaves it uncertain by 5 to 20 meV per atom."], "values": {"volume_Å3_per_atom": 13.03, "density_g_per_cm3": 5.48, "formation_energy_eV_per_atom": -0.079, "band_gap_eV": 0.0, "magnetic_order": "ferrimagnetic", "net_spin_moment_μB_per_formula_unit": 0.37, "largest_atomic_spin_moment_μB": 3.1}, "structure": {"cell": {"a": 13.259, "b": 4.652, "c": 9.431, "beta": 134.19}, "sites": [["Cr", "4g", 0, 0.2234, 0], ["Cr", "4i", 0.0835, 0, 0.8101], ["Cr", "4i", 0.2267, 0, 0.6441], ["Cr", "4i", 0.2733, 0, 0.1902], ["Cr", "4i", 0.4248, 0, 0.6526], ["Si", "4h", 0, 0.2496, 0.5], ["Si", "4i", 0.1595, 0, 0.3214], ["Si", "4i", 0.3431, 0, 0.9959]], "relaxed_in": "HSEsol", "starting_structure": "a measured one from the Crystallography Open Database", "before_relaxation": {"space_group": "I4/mcm", "cell": {"a": 9.17, "c": 4.636}, "sites": [["Cr", "4b", 0, 0.5, 0.25], ["Cr", "16k", 0.075, 0.224, 0], ["Si", "4a", 0, 0, 0.25], ["Si", "8h", 0.165, 0.665, 0]]}}, "measured": ["Measured at an unlisted temperature, in space group I4/mcm: a = 9.170 Å and c = 4.636 Å (Dauben et al., Journal of Physical Chemistry 60, 443, 1956; COD 1527284). The relaxed volume is 7.0% larger. The relaxed crystal is less symmetric than the measured one: its cell's shape differs by strains of up to 2.0%, and its atoms are displaced by up to 0.13 Å."], "notes_on_the_results": {"notes": ["Relaxed Cr₅Si₃: space group C2/m, 16 atoms in the primitive cell, 13.03 Å³ per atom, 5.48 g/cm³", "The crystal began in space group I4/mcm with 16 atoms in the primitive cell, and lost some of that symmetry.", "Neighbours: Cr1 has 10 Cr (1 at 2.08 and 9 at 2.57 to 3.02 Å) and 4 Si (2 at 2.41 and 2 at 2.42 Å). Cr2, Cr3 and Cr4 have 6 Si at 2.50 to 2.69 Å and 7 Cr at 2.57 to 3.07 Å. Cr5 has 6 Si at 2.50 to 2.66 Å and 8 Cr at 2.57 to 3.15 Å. Si1 has 2 Si at 2.32 and 2.33 Å and 8 Cr at 2.53 to 2.59 Å. Si2 and Si3 have 10 Cr at 2.41 to 2.69 Å.", "Formation energy: −0.079 eV per atom, from antiferromagnetic bcc Cr (space group Im-3m) and Si (space group Fd-3m).", "Magnetism: ferrimagnetic, with a net moment of 0.37 μB per formula unit (μ₀M = 0.041 T). Spins are opposed in all of the Cr2–Cr4 pairs at 2.57 Å and in all of the Cr3–Cr5 pairs at 2.57 Å. The moments within atomic spheres, whose radii are about 0.4 of each atom's shortest bond and so grow with it, are Cr1 0.03, Cr5 3.10, Cr4 3.08, Cr2 −3.03, Cr3 −2.91 μB. This order is the lowest that a search in r²SCAN found from 91 collinear starts. In r²SCAN itself, the best order with opposed spins lies 91 meV per magnetic atom below parallel spins.", "A second start, with a U on the open shells, didn't converge in at least one of the states that were compared. So a lower state may have been missed, which can lie 0.2 eV per atom below this one. In a magnetic alloy or element, HSEsol has several states of the d orbitals, and one of lower symmetry may lie below this one. In our tests in HSE06 one did in four of eight such metals, by 0.04 to 0.21 eV per atom.", "r²SCAN had relaxed the crystal to 12.19 Å³ per atom.", "Band gap (HSEsol): none, so it is a metal."]}, "run_times": {"this_calculation": ["r²SCAN single point, 33 runs: from 9 s (16 atoms, 160 k-points, light settings) to 78 s (16 atoms, 160 k-points, spin-polarised, light settings) on 4 vCPUs, summing to 20 min.", "r²SCAN single point, 13 runs (spin-polarised): from 6 s to 43 s (both of those: 16 atoms, 160 k-points, light settings) on 16 vCPUs, summing to 5.6 min.", "r²SCAN relaxation, 2 runs (16 atoms, 192 k-points, spin-polarised): 1.9 min (9 steps) and 2.6 min (8 steps) on 4 vCPUs (Intel Xeon).", "r²SCAN relaxation, 7 runs (16 atoms, spin-polarised): from 14 s (180 k-points, 7 steps) to 60 s (192 k-points, 7 steps) on 16 vCPUs, summing to 4.3 min.", "r²SCAN relaxation, 2 runs (16 atoms, spin-polarised): 4 s (540 k-points, 2 steps) and 4 s (192 k-points, 6 steps) on one H100 GPU.", "r²SCAN single point, 5 runs (16 atoms, 160 k-points, spin-polarised, light settings): 46 s to 5.7 min each on 4 vCPUs (Intel Xeon), summing to 13 min.", "r²SCAN single point, 39 runs (16 atoms, 160 k-points, spin-polarised, light settings): 81 s to 8.5 min each on 16 vCPUs, summing to 2.4 h.", "r²SCAN single point, 11 runs (16 atoms, 160 k-points, spin-polarised, light settings): 43 s to 2.0 min each on one H100 GPU, summing to 15 min.", "r²SCAN single point, with its SCF unconverged, 26 runs (16 atoms, 160 k-points, spin-polarised, light settings): 4.8 to 27 min each on 4 vCPUs, summing to 6.2 h.", "HSEsol single point, 3 runs (16 atoms, 81 k-points, spin-polarised): 5.1 to 20 min each on 16 vCPUs, summing to 42 min.", "HSEsol single point, with its SCF unconverged, 2 runs (16 atoms, 81 k-points, spin-polarised): 87 s to 1.8 min each on 16 vCPUs.", "HSEsol relaxation, 2 runs (16 atoms, 81 k-points, spin-polarised): 15 min (5 steps) and 88 min (23 steps) on 16 vCPUs (AMD EPYC).", "Together these used 108 vCPU-hours and 15 min of an H100."]}}